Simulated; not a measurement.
{"formula": "CaFe4O6", "space_group": "Cmcm", "property": "electronic permittivity and Born charges", "method": {"name": "HSE06 perturbation theory, with the ions held, on the structure from r²SCAN+U (U = 2.5 eV on Fe), in its magnetic order and averaged over that order's domains", "program": "dft", "known_error": "In our tests of HSE06 on 15 magnetic insulators, beside four in which it gave no value or didn't finish, the electronic permittivity was typically 6% from the measured one, and no crystal's mean error was much over 10%, except in two compounds of Eu, whose values were 20 and 51% too high."}, "notes": ["The indices and the reflectance, at normal incidence, hold well below the gap and above the vibrations, and the polarisability is by Clausius and Mossotti's relation. A single permittivity is a mean over directions, and the single index and the reflectance follow from the mean electronic permittivity. The principal indices are listed lowest first, and the birefringence is their spread.", "Tensors have x along a and y in the plane of a and b, and a Born tensor is that of the atom at its site's listed position, with a row for each direction of the field. An element's sites are numbered in the structure's order.", "The structure's stability wasn't tested in HSE06.", "The remaining notes are on the crystal's structure and ground state.", "In our tests on oxides, the gap in r²SCAN with a U missed measured ones by 0.5 eV on average, and was about as often too wide as too narrow.", "r²SCAN+U can choose the wrong magnetic order, or give one to a crystal that really has none."], "caution": "Some of these results are doubtful; see the notes after them.", "values": {"electronic_permittivity": 5.72, "refractive_index": 2.39, "principal_refractive_indices": [2.306, 2.35, 2.514], "birefringence": 0.208, "reflectance_below_the_gap": 0.168, "electronic_polarisability_Å3_per_formula_unit": 17.0, "electronic_permittivity_tensor": [[5.32, 0, 0], [0, 6.32, 0], [0, 0, 5.52]], "born_charges_e": [{"site": "Ca", "mean": 2.6, "tensor": [[2.41, 0, 0], [0, 2.83, 0], [0, 0, 2.56]]}, {"site": "Fe1", "mean": 4.08, "tensor": [[4.15, 0, 0], [0, 3.89, 0.4], [0, 0.23, 4.21]]}, {"site": "Fe2", "mean": 2.08, "tensor": [[2.14, 0, 0], [0, 2.04, 0.96], [0, 0.32, 2.05]]}, {"site": "O1", "mean": -2.66, "tensor": [[-2.33, 0, 0], [0, -2.92, 0.82], [0, 0.07, -2.73]]}, {"site": "O2", "mean": -2.6, "tensor": [[-1.6, 0, 0], [0, -2.09, 0], [0, 0, -4.11]]}, {"site": "O3", "mean": -2.3, "tensor": [[-2.74, 0, 0], [0, -2.04, 0.12], [0, -0.08, -2.13]]}, {"site": "O4", "mean": -2.53, "tensor": [[-2.8, 0, 0], [0, -2.8, -0.3], [0, 0.3, -1.99]]}]}, "structure": {"cell": {"a": 3.057, "b": 10.132, "c": 15.07}, "sites": [["Ca", "4c", 0, 0.163, 0.25], ["Fe", "8f", 0, 0.0905, 0.633], ["Fe", "8f", 0, 0.3609, 0.5439], ["O", "4a", 0, 0, 0], ["O", "4c", 0, 0.8326, 0.25], ["O", "8f", 0, 0.2888, 0.085], ["O", "8f", 0, 0.4591, 0.657]], "relaxed_in": "r²SCAN+U (U = 2.5 eV on Fe)", "starting_structure": "a measured one from the Crystallography Open Database"}, "ground_state": {"method": "r²SCAN+U", "program": "dft", "energy_above_hull_meV_per_atom": 22, "magnetic_order": "antiferromagnetic"}, "notes_on_the_results": {"notes": ["Where the gap without exact exchange is narrow or closed, as it is here, HSE06's electronic permittivity can be far off.", "The remaining notes are on the crystal's structure and ground state.", "The lowest calculated mixture of competing phases rests on the fitted energy of Fe, with which that metal's compounds are usually off by 0.1 eV for each of its atoms, and seldom by over 0.3. Alloys and other metal-rich compounds of Fe are left out in r²SCAN+U, and one of them might lower the mixture.", "In its magnetic order, a distortion shifts atoms by up to 0.02 Å, which is averaged out in the structure that is given."]}, "run_times": {"this_property": ["HSE06 single point (44 atoms, 20 k-points, spin-polarised): 86 min on 16 vCPUs (AMD EPYC).", "HSE06 DFPT permittivity and Born charges with their ground state (44 atoms, 20 k-points, spin-polarised): 3.1 h on 32 vCPUs (AMD EPYC).", "Together these used 122 vCPU-hours."]}}